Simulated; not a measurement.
{"series": "The ions of M(PF3)3, in the gas", "what_changes": "the central atom, M", "about": "These values are gathered from the members' own records, and the series may have further members that aren't given here. A pair of members is compared in the methods that have both. The methods disagree on it if two put it in opposite orders, each by more than any stated margin, and it's otherwise too close to tell if one is within that margin. Signs are counted likewise. A percentage is null where the mean size is within the margin. Agreement between methods doesn't show that they're right.", "quantities": [{"quantity": "the vertical ionisation energy, in eV", "methods_and_checks": ["Single points in PySCF, in a triple-zeta basis with diffuse functions (quadruple zeta for CCSD(T)), on ωB97X-D3(BJ) structures, with a shared spin–orbit shift and, unless the value is vertical, zero-point energy. A member may never have been made. The check that follows covers only the members that are marked as within it. On 24 measured vertical ionisation energies of transition metals' compounds (d⁰ and d¹⁰ halides and oxides, metallocenes and two carbonyls), ωB97M-V is off by a mean of 0.22 eV (2.3%), which passes the limit of 5% that was set beforehand, as do its trends."], "members": [{"member": "Cr(PF3)3", "note": "The methods disagree on the spin of Cr(PF3)3: the singlet is lower in B2GP-PLYP-D3(BJ), by up to 0.83 eV. The relaxed Cr(PF3)3 is taken as the quintet in every method.", "ωB97M-V": 7.02, "PBE0-D3(BJ)": 7.19, "r²SCAN-D4": 7.33, "B2GP-PLYP-D3(BJ)": 7.12}, {"member": "Mo(PF3)3", "ωB97M-V": 8.72, "PBE0-D3(BJ)": 8.8, "r²SCAN-D4": 8.72, "B2GP-PLYP-D3(BJ)": 9.07}, {"member": "W(PF3)3", "ωB97M-V": 8.54, "PBE0-D3(BJ)": 8.66, "r²SCAN-D4": 8.57, "B2GP-PLYP-D3(BJ)": 8.87}, {"member": "Fe(PF3)3", "note": "In the reference determinant of B2GP-PLYP-D3(BJ), Fe(PF3)3 is a mixture of spins (⟨S²⟩ is 2.69, against 2.00 for a pure triplet), which makes B2GP-PLYP-D3(BJ) less sure.", "ωB97M-V": 8.23, "PBE0-D3(BJ)": 8.29, "r²SCAN-D4": 8.58, "B2GP-PLYP-D3(BJ)": 8.33}, {"member": "Ru(PF3)3", "note": "The triplet of Ru(PF3)3 lies too close to its singlet to be sure of its spin.", "ωB97M-V": 8.45, "PBE0-D3(BJ)": 8.44, "r²SCAN-D4": 8.35, "B2GP-PLYP-D3(BJ)": 8.8}, {"member": "Co(PF3)3", "note": "In the reference determinant of B2GP-PLYP-D3(BJ), Co(PF3)3 is a mixture of spins (⟨S²⟩ is 1.05, against 0.75 for a pure doublet), which makes B2GP-PLYP-D3(BJ) less sure.", "ωB97M-V": 8.18, "PBE0-D3(BJ)": 8.23, "r²SCAN-D4": 8.4, "B2GP-PLYP-D3(BJ)": 8.82}, {"member": "Rh(PF3)3", "ωB97M-V": 8.29, "PBE0-D3(BJ)": 8.32, "r²SCAN-D4": 8.23, "B2GP-PLYP-D3(BJ)": 8.46}, {"member": "Ir(PF3)3", "ωB97M-V": 8.15, "PBE0-D3(BJ)": 8.19, "r²SCAN-D4": 8.13, "B2GP-PLYP-D3(BJ)": 8.26}, {"member": "Ni(PF3)3", "note": "The double hybrid lies 1.19 eV outside the other functionals' range for this value. Either side may be wrong, as where one determinant describes a species badly.", "ωB97M-V": 8.66, "PBE0-D3(BJ)": 8.63, "r²SCAN-D4": 9.0, "B2GP-PLYP-D3(BJ)": 10.19}, {"member": "Pd(PF3)3", "ωB97M-V": 9.63, "PBE0-D3(BJ)": 9.51, "r²SCAN-D4": 9.38, "B2GP-PLYP-D3(BJ)": 9.89}, {"member": "Pt(PF3)3", "ωB97M-V": 9.65, "PBE0-D3(BJ)": 9.56, "r²SCAN-D4": 9.4, "B2GP-PLYP-D3(BJ)": 9.81}], "agreement": {"margin": 0.05, "all methods": {"on_each_member's_sign": {"agree": 11, "disagree": 0}, "on_each_pair's_order": {"agree": 42, "disagree": 7, "too_close_to_tell": 6}}, "PBE0-D3(BJ) against ωB97M-V": {"on_each_member's_sign": {"agree": 11, "disagree": 0}, "on_each_pair's_order": {"agree": 50, "disagree": 0, "too_close_to_tell": 5}, "mean_difference": 0.0273, "mean_absolute_difference_as_percent_of_the_mean_size": 0.9, "mean_absolute_difference_in_changes_between_members_as_percent_of_their_mean_size": 12.8}, "r²SCAN-D4 against ωB97M-V": {"on_each_member's_sign": {"agree": 11, "disagree": 0}, "on_each_pair's_order": {"agree": 46, "disagree": 4, "too_close_to_tell": 5}, "mean_difference": 0.0518, "mean_absolute_difference_as_percent_of_the_mean_size": 2.1, "mean_absolute_difference_in_changes_between_members_as_percent_of_their_mean_size": 33.0}, "B2GP-PLYP-D3(BJ) against ωB97M-V": {"on_each_member's_sign": {"agree": 11, "disagree": 0}, "on_each_pair's_order": {"agree": 46, "disagree": 4, "too_close_to_tell": 5}, "mean_difference": 0.373, "mean_absolute_difference_as_percent_of_the_mean_size": 4.4, "mean_absolute_difference_in_changes_between_members_as_percent_of_their_mean_size": 48.5}}}, {"quantity": "the adiabatic ionisation energy, in eV", "methods_and_checks": ["Single points in PySCF, in a triple-zeta basis with diffuse functions (quadruple zeta for CCSD(T)), on ωB97X-D3(BJ) structures, with a shared spin–orbit shift and, unless the value is vertical, zero-point energy. A member may never have been made. Each ion has the lowest form that any start reached. Other isomers weren't searched for, and may lie lower. The check that follows covers only the members that are marked as within it. On 23 measured adiabatic ionisation energies of transition metals' compounds (small oxides, carbonyls, Cp compounds and three monofluorides), ωB97M-V is off by a mean of 0.22 eV (2.9%), which passes the limit of 5% that was set beforehand, as do its trends."], "members": [{"member": "Cr(PF3)3", "note": "The methods disagree on the spin of Cr(PF3)3: the singlet is lower in B2GP-PLYP-D3(BJ), by up to 0.83 eV. The relaxed Cr(PF3)3 is taken as the quintet in every method.", "ωB97M-V": 5.81, "PBE0-D3(BJ)": 6.02, "r²SCAN-D4": 6.33, "B2GP-PLYP-D3(BJ)": 5.87}, {"member": "Mo(PF3)3", "ωB97M-V": 7.95, "PBE0-D3(BJ)": 8.1, "r²SCAN-D4": 8.11, "B2GP-PLYP-D3(BJ)": 8.35}, {"member": "W(PF3)3", "ωB97M-V": 7.97, "PBE0-D3(BJ)": 8.13, "r²SCAN-D4": 8.12, "B2GP-PLYP-D3(BJ)": 8.31}, {"member": "Fe(PF3)3", "note": "In the reference determinant of B2GP-PLYP-D3(BJ), Fe(PF3)3 is a mixture of spins (⟨S²⟩ is 2.69, against 2.00 for a pure triplet), which makes B2GP-PLYP-D3(BJ) less sure.", "ωB97M-V": 6.83, "PBE0-D3(BJ)": 6.96, "r²SCAN-D4": 7.53, "B2GP-PLYP-D3(BJ)": 6.99}, {"member": "Ru(PF3)3", "note": "The triplet of Ru(PF3)3 lies too close to its singlet to be sure of its spin.", "ωB97M-V": 7.24, "PBE0-D3(BJ)": 7.3, "r²SCAN-D4": 7.38, "B2GP-PLYP-D3(BJ)": 7.66}, {"member": "Co(PF3)3", "note": "In the reference determinant of B2GP-PLYP-D3(BJ), Co(PF3)3 is a mixture of spins (⟨S²⟩ is 1.05, against 0.75 for a pure doublet), which makes B2GP-PLYP-D3(BJ) less sure.", "ωB97M-V": 7.11, "PBE0-D3(BJ)": 7.17, "r²SCAN-D4": 7.49, "B2GP-PLYP-D3(BJ)": 7.77}, {"member": "Rh(PF3)3", "ωB97M-V": 7.32, "PBE0-D3(BJ)": 7.35, "r²SCAN-D4": 7.38, "B2GP-PLYP-D3(BJ)": 7.41}, {"member": "Ir(PF3)3", "ωB97M-V": 7.42, "PBE0-D3(BJ)": 7.47, "r²SCAN-D4": 7.5, "B2GP-PLYP-D3(BJ)": 7.47}, {"member": "Ni(PF3)3", "note": "The double hybrid lies 1.13 eV outside the other functionals' range for this value. Either side may be wrong, as where one determinant describes a species badly.", "ωB97M-V": 7.77, "PBE0-D3(BJ)": 7.75, "r²SCAN-D4": 8.23, "B2GP-PLYP-D3(BJ)": 9.36}, {"member": "Pd(PF3)3", "ωB97M-V": 8.4, "PBE0-D3(BJ)": 8.3, "r²SCAN-D4": 8.29, "B2GP-PLYP-D3(BJ)": 8.59}, {"member": "Pt(PF3)3", "ωB97M-V": 8.4, "PBE0-D3(BJ)": 8.33, "r²SCAN-D4": 8.27, "B2GP-PLYP-D3(BJ)": 8.48}], "agreement": {"margin": 0.05, "all methods": {"on_each_member's_sign": {"agree": 11, "disagree": 0}, "on_each_pair's_order": {"agree": 40, "disagree": 11, "too_close_to_tell": 4}}, "PBE0-D3(BJ) against ωB97M-V": {"on_each_member's_sign": {"agree": 11, "disagree": 0}, "on_each_pair's_order": {"agree": 52, "disagree": 0, "too_close_to_tell": 3}, "mean_difference": 0.06, "mean_absolute_difference_as_percent_of_the_mean_size": 1.3, "mean_absolute_difference_in_changes_between_members_as_percent_of_their_mean_size": 13.5}, "r²SCAN-D4 against ωB97M-V": {"on_each_member's_sign": {"agree": 11, "disagree": 0}, "on_each_pair's_order": {"agree": 42, "disagree": 6, "too_close_to_tell": 7}, "mean_difference": 0.219, "mean_absolute_difference_as_percent_of_the_mean_size": 3.5, "mean_absolute_difference_in_changes_between_members_as_percent_of_their_mean_size": 35.9}, "B2GP-PLYP-D3(BJ) against ωB97M-V": {"on_each_member's_sign": {"agree": 11, "disagree": 0}, "on_each_pair's_order": {"agree": 44, "disagree": 9, "too_close_to_tell": 2}, "mean_difference": 0.367, "mean_absolute_difference_as_percent_of_the_mean_size": 4.9, "mean_absolute_difference_in_changes_between_members_as_percent_of_their_mean_size": 50.3}}}, {"quantity": "the adiabatic electron affinity, in eV", "methods_and_checks": ["Single points in PySCF, in a triple-zeta basis with diffuse functions (quadruple zeta for CCSD(T)), on ωB97X-D3(BJ) structures, with a shared spin–orbit shift and, unless the value is vertical, zero-point energy. A member may never have been made. Each ion has the lowest form that any start reached. Other isomers weren't searched for, and may lie lower. The check that follows covers only the members that are marked as within it. On 36 measured adiabatic electron affinities of transition metals' compounds (mostly oxides and carbonyls, with only two halides), ωB97M-V is off by a mean of 0.20 eV (9.8%), which passes the limit of 12% that was set beforehand, as do its trends."], "members": [{"member": "Cr(PF3)3", "note": "The methods disagree on the spin of Cr(PF3)3: the singlet is lower in B2GP-PLYP-D3(BJ), by up to 0.83 eV. The relaxed Cr(PF3)3 is taken as the quintet in every method. The methods disagree on the spin of Cr(PF3)3⁻: the doublet is lower in r²SCAN-D4 and B2GP-PLYP-D3(BJ), by up to 0.10 eV. The relaxed Cr(PF3)3⁻ is taken as the sextet in every method.", "ωB97M-V": 1.73, "PBE0-D3(BJ)": 1.86, "r²SCAN-D4": 2.02, "B2GP-PLYP-D3(BJ)": 1.9}, {"member": "Mo(PF3)3", "ωB97M-V": 1.69, "PBE0-D3(BJ)": 1.73, "r²SCAN-D4": 1.78, "B2GP-PLYP-D3(BJ)": 1.73}, {"member": "W(PF3)3", "ωB97M-V": 2.2, "PBE0-D3(BJ)": 2.28, "r²SCAN-D4": 2.32, "B2GP-PLYP-D3(BJ)": 2.3}, {"member": "Fe(PF3)3", "note": "In the reference determinant of B2GP-PLYP-D3(BJ), Fe(PF3)3 is a mixture of spins (⟨S²⟩ is 2.69, against 2.00 for a pure triplet), which makes B2GP-PLYP-D3(BJ) less sure. The doublet of Fe(PF3)3⁻ lies too close to its quartet to be sure of its spin. Its own record has more doubts.", "ωB97M-V": 1.82, "PBE0-D3(BJ)": 1.98, "r²SCAN-D4": 2.12, "B2GP-PLYP-D3(BJ)": 2.24}, {"member": "Ru(PF3)3", "note": "The triplet of Ru(PF3)3 lies too close to its singlet to be sure of its spin.", "ωB97M-V": 2.54, "PBE0-D3(BJ)": 2.54, "r²SCAN-D4": 2.58, "B2GP-PLYP-D3(BJ)": 2.65}, {"member": "Co(PF3)3", "note": "The double hybrid lies 2.33 eV outside the other functionals' range for this value. Either side may be wrong, as where one determinant describes a species badly. In the reference determinant of B2GP-PLYP-D3(BJ), Co(PF3)3 is a mixture of spins (⟨S²⟩ is 1.05, against 0.75 for a pure doublet), which makes B2GP-PLYP-D3(BJ) less sure.", "ωB97M-V": 2.17, "PBE0-D3(BJ)": 2.16, "r²SCAN-D4": 2.67, "B2GP-PLYP-D3(BJ)": 5.0}, {"member": "Rh(PF3)3", "ωB97M-V": 3.15, "PBE0-D3(BJ)": 3.12, "r²SCAN-D4": 3.19, "B2GP-PLYP-D3(BJ)": 3.5}, {"member": "Ir(PF3)3", "ωB97M-V": 3.25, "PBE0-D3(BJ)": 3.23, "r²SCAN-D4": 3.23, "B2GP-PLYP-D3(BJ)": 3.42}, {"member": "Ni(PF3)3", "ωB97M-V": 1.62, "PBE0-D3(BJ)": 1.76, "r²SCAN-D4": 1.94, "B2GP-PLYP-D3(BJ)": 1.84}, {"member": "Pd(PF3)3", "ωB97M-V": 1.3, "PBE0-D3(BJ)": 1.46, "r²SCAN-D4": 1.6, "B2GP-PLYP-D3(BJ)": 1.44}, {"member": "Pt(PF3)3", "ωB97M-V": 1.64, "PBE0-D3(BJ)": 1.75, "r²SCAN-D4": 1.85, "B2GP-PLYP-D3(BJ)": 1.72}], "agreement": {"margin": 0.05, "all methods": {"on_each_member's_sign": {"agree": 11, "disagree": 0}, "on_each_pair's_order": {"agree": 46, "disagree": 6, "too_close_to_tell": 3}}, "PBE0-D3(BJ) against ωB97M-V": {"on_each_member's_sign": {"agree": 11, "disagree": 0}, "on_each_pair's_order": {"agree": 50, "disagree": 0, "too_close_to_tell": 5}, "mean_difference": 0.0691, "mean_absolute_difference_as_percent_of_the_mean_size": 3.8, "mean_absolute_difference_in_changes_between_members_as_percent_of_their_mean_size": 12.2}, "r²SCAN-D4 against ωB97M-V": {"on_each_member's_sign": {"agree": 11, "disagree": 0}, "on_each_pair's_order": {"agree": 48, "disagree": 2, "too_close_to_tell": 5}, "mean_difference": 0.199, "mean_absolute_difference_as_percent_of_the_mean_size": 9.6, "mean_absolute_difference_in_changes_between_members_as_percent_of_their_mean_size": 25.4}, "B2GP-PLYP-D3(BJ) against ωB97M-V": {"on_each_member's_sign": {"agree": 11, "disagree": 0}, "on_each_pair's_order": {"agree": 46, "disagree": 5, "too_close_to_tell": 4}, "mean_difference": 0.421, "mean_absolute_difference_as_percent_of_the_mean_size": 20.0, "mean_absolute_difference_in_changes_between_members_as_percent_of_their_mean_size": 81.4}}}, {"quantity": "the peak of the total cross section for ionisation by electrons, in Å²", "methods_and_checks": ["The binary-encounter-Bethe (BEB) model, on PySCF's Hartree–Fock orbitals with its threshold moved to DFT's ionisation energy, or on G₀W₀'s levels from ωB97X-D3(BJ). Both have core potentials beyond Ne. On 1 measured peak cross section of a transition metal's compound, BEB on Hartree–Fock's levels is off by 0.30 Å² (2.0%), but that is too few to judge."], "members": [{"member": "Cr(PF3)3", "note": "The methods disagree on the spin of Cr(PF3)3: the singlet is lower in B2GP-PLYP-D3(BJ), by up to 0.83 eV. The relaxed Cr(PF3)3 is taken as the quintet in every method.", "BEB on Hartree–Fock's levels": 18.1, "BEB on G₀W₀'s levels": 22.6}, {"member": "Mo(PF3)3", "BEB on Hartree–Fock's levels": 20.3, "BEB on G₀W₀'s levels": 24.3}, {"member": "W(PF3)3", "BEB on Hartree–Fock's levels": 20.6, "BEB on G₀W₀'s levels": 24.5}, {"member": "Fe(PF3)3", "note": "In the reference determinant of B2GP-PLYP-D3(BJ), Fe(PF3)3 is a mixture of spins (⟨S²⟩ is 2.69, against 2.00 for a pure triplet), which makes B2GP-PLYP-D3(BJ) less sure.", "BEB on Hartree–Fock's levels": 17.9, "BEB on G₀W₀'s levels": 22.3}, {"member": "Ru(PF3)3", "note": "The triplet of Ru(PF3)3 lies too close to its singlet to be sure of its spin.", "BEB on Hartree–Fock's levels": 19.7, "BEB on G₀W₀'s levels": 24.0}, {"member": "Co(PF3)3", "note": "In the reference determinant of B2GP-PLYP-D3(BJ), Co(PF3)3 is a mixture of spins (⟨S²⟩ is 1.05, against 0.75 for a pure doublet), which makes B2GP-PLYP-D3(BJ) less sure.", "BEB on Hartree–Fock's levels": 17.4, "BEB on G₀W₀'s levels": 21.9}, {"member": "Rh(PF3)3", "BEB on Hartree–Fock's levels": 19.4, "BEB on G₀W₀'s levels": 23.9}, {"member": "Ir(PF3)3", "BEB on Hartree–Fock's levels": 19.8, "BEB on G₀W₀'s levels": 24.2}, {"member": "Ni(PF3)3", "BEB on Hartree–Fock's levels": 17.7, "BEB on G₀W₀'s levels": 21.9}, {"member": "Pd(PF3)3", "BEB on Hartree–Fock's levels": 19.6, "BEB on G₀W₀'s levels": 23.7}, {"member": "Pt(PF3)3", "BEB on Hartree–Fock's levels": 19.9, "BEB on G₀W₀'s levels": 24.0}], "agreement": {"BEB on G₀W₀'s levels against BEB on Hartree–Fock's levels": {"on_each_member's_sign": {"agree": 11, "disagree": 0}, "on_each_pair's_order": {"agree": 51, "disagree": 2, "too_close_to_tell": 2}, "mean_difference": 4.26, "mean_absolute_difference_as_percent_of_the_mean_size": 22.3, "mean_absolute_difference_in_changes_between_members_as_percent_of_their_mean_size": 19.4}}}, {"quantity": "the mean static electronic polarisability, in Å³", "methods_and_checks": ["ωB97M-V without its VV10 term, in PySCF, with all electrons in x2c-TZVPPall and diffuse functions. The polarisability is the electronic part alone, from the dipole in small static fields. The check that follows covers only the members that are marked as within it. On 16 measured polarisabilities (of hydrides, halides, three metallocenes and OsO4), ωB97M-V is off by a mean of 0.31 Å³ (3.6%), which passes the limit of 6% that was set beforehand, as do its trends."], "members": [{"member": "Cr(PF3)3", "note": "The methods disagree on the spin of Cr(PF3)3: the singlet is lower in B2GP-PLYP-D3(BJ), by up to 0.83 eV. The relaxed Cr(PF3)3 is taken as the quintet in every method.", "ωB97M-V": 18.4}, {"member": "Mo(PF3)3", "ωB97M-V": 16.3}, {"member": "W(PF3)3", "ωB97M-V": 16.8}, {"member": "Fe(PF3)3", "note": "In the reference determinant of B2GP-PLYP-D3(BJ), Fe(PF3)3 is a mixture of spins (⟨S²⟩ is 2.69, against 2.00 for a pure triplet), which makes B2GP-PLYP-D3(BJ) less sure.", "ωB97M-V": 15.3}, {"member": "Ru(PF3)3", "note": "The triplet of Ru(PF3)3 lies too close to its singlet to be sure of its spin.", "ωB97M-V": 16.3}, {"member": "Co(PF3)3", "note": "In the reference determinant of B2GP-PLYP-D3(BJ), Co(PF3)3 is a mixture of spins (⟨S²⟩ is 1.05, against 0.75 for a pure doublet), which makes B2GP-PLYP-D3(BJ) less sure.", "ωB97M-V": 15.4}, {"member": "Rh(PF3)3", "ωB97M-V": 16.3}, {"member": "Ir(PF3)3", "ωB97M-V": 16.7}, {"member": "Ni(PF3)3", "ωB97M-V": 15.0}, {"member": "Pd(PF3)3", "ωB97M-V": 15.7}, {"member": "Pt(PF3)3", "ωB97M-V": 16.1}]}]}